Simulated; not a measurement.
{"formula": "Cr3NiB6", "space_group": "Amm2", "property": "magnetic moments under pressure", "method": {"name": "r²SCAN, from cells of slightly less and more volume with the shape and atoms relaxed, at 0 K", "program": "dft", "known_error": "In our tests of r²SCAN on three strongly magnetic metals, the net moment's fall with pressure was within 12% of the measured one in two of them, but three times too small in YFe₂, and in 29 crystals whose d ln m/d ln V was 1 or more, another meta-GGA found no magnetic order in half, and typically differed by a factor of two in the rest."}, "notes": ["The remaining notes are on the crystal's structure and ground state.", "r²SCAN puts the magnetic metals Cr, Fe and Co too low in energy beside many of their compounds, so one that has been made can seem unstable, most of all where that element is among its competing phases.", "r²SCAN can give a metal moments that are too large, or that the real one lacks, and can choose the wrong order."], "caution": "Some of these results are doubtful; see the notes after them.", "values": {"log_moment_slope_with_log_volume": 2.77, "hydrostatic_bulk_modulus_GPa": 237}, "structure": {"cell": {"a": 2.933, "b": 3.071, "c": 17.646}, "sites": [["Cr", "2a", 0, 0, 0], ["Cr", "2a", 0, 0, 0.2768], ["Cr", "2b", 0.5, 0, 0.132], ["Ni", "2b", 0.5, 0, 0.4072], ["B", "2a", 0, 0, 0.5832], ["B", "2a", 0, 0, 0.68], ["B", "2a", 0, 0, 0.8795], ["B", "2b", 0.5, 0, 0.5292], ["B", "2b", 0.5, 0, 0.7292], ["B", "2b", 0.5, 0, 0.8262]], "relaxed_in": "r²SCAN", "starting_structure": "a calculated one from the Materials Project"}, "ground_state": {"method": "r²SCAN", "program": "dft", "energy_above_hull_meV_per_atom": 22, "magnetic_order": "antiferromagnetic", "kind_of_order_is_decided_in_this_method": false}, "notes_on_the_results": {"notes": ["With 2% less and more volume (steps of 0.02 in ln V), and the shape and atoms relaxed, in the same magnetic order, the pressure changes by +4.95 and −4.52 GPa, which is a bulk modulus of 237 GPa. Each 1% of volume changes a by 0.29%, b by 0.43% and c by 0.28%.", "The integral of the spin density's size, which is 0.57 μB per atom, changes by −5.55% when squeezed and by +5.53% when stretched, so d ln m/d ln V is 2.77.", "Its elastic constants didn't settle whether the structure is mechanically stable, and these results are for it with its symmetry kept.", "The remaining notes are on the crystal's structure and ground state.", "The magnetic order is undecided, since the lowest states are too close to rank with confidence.", "In its magnetic order, a distortion shifts atoms by up to 0.01 Å, which is averaged out in the structure that is given."]}, "run_times": {"this_property": ["r²SCAN relaxation in a fixed cell, 7 runs (20 atoms, 640 k-points, spin-polarised): from 2.1 min (2 steps) to 3.4 min (5 steps) on 16 vCPUs (AMD EPYC), summing to 19 min."]}}